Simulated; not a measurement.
{"formula": "AlTaO4", "space_group": "Pbcn", "property": "point defect", "of": {"defect": "Ta on Al's site"}, "method": {"name": "HSE06 supercell at one k-point, with the atoms held where r²SCAN left them after a search in PBEsol, and corrected for its size", "program": "VASP 6.6.1, with our DFT code for the band gap and the permittivities, and pydefect 0.10.1 for the correction", "known_error": "This sort of defect wasn't checked systematically, but donors' levels deeper than 0.1 eV were 0.3 eV from measured ones on average, and anion vacancies' 0.5 eV."}, "notes": ["Charges from +2 to −2 were calculated, in a supercell of 96 atoms whose images lie 9.5 Å apart. There, at one mean-value k-point, away from Γ, VASP relaxed 17 defect structures with PBEsol, and then, with r²SCAN, the best at each charge that the defect held. A relaxation stops, often at its first step in the second functional, once it is predicted to gain under 4 meV more in the first or 8 meV in the second, and that gain is counted. One that runs out of steps may have up to 50 meV left. The size correction (after Kumagai and Oba) uses a static permittivity of 17 to 46 by axis.", "Where Ta has a partly filled d or f shell, its levels are less sure, since its structures and spins are r²SCAN's, and a hybrid too can misplace such a shell.", "Only the nearest neighbours are listed, so longer bonds may be left out.", "The remaining notes are on the crystal's structure and ground state.", "In a wide-gap oxide of Ti, V, Nb, Ta, Mo or W, the gap in r²SCAN is typically 0 to 15% below the measured edge of absorption, by our tests."], "caution": "Some of these results are doubtful; see the notes after them.", "values": {"host_band_gap_eV": 4.96, "stable_charges": [2, 0, -2], "further_charges_may_be_stable": true, "transition_levels": [{"charges": "+2/0", "above_valence_band_eV": 4.19, "below_conduction_band_eV": 0.77}, {"charges": "0/-2", "above_valence_band_eV": 4.61, "below_conduction_band_eV": 0.35}]}, "structure": {"cell": {"a": 4.473, "b": 11.286, "c": 4.759}, "sites": [["Al", "4c", 0, 0.0651, 0.25], ["Ta", "4c", 0, 0.3319, 0.25], ["O", "8d", 0.2261, 0.1873, 0.081], ["O", "8d", 0.2329, 0.0573, 0.5771]], "relaxed_in": "r²SCAN", "starting_structure": "a measured one from the Crystallography Open Database"}, "ground_state": {"method": "r²SCAN", "program": "our DFT code", "energy_above_hull_meV_per_atom": 0, "magnetic_order": "none"}, "notes_on_the_results": {"notes": ["VASP then ran HSE06 on six of the defect's structures and on the perfect cell, with the atoms held. Those are the states that were stable in r²SCAN or might become so, and the hybrid hasn't tested any other charge. The valence-band top is the perfect cell's highest level, moved by r²SCAN's step from its k-point to the true top, and the gap of 5.0 eV is HSE06's by our DFT code. These values leave out spin–orbit coupling, which narrows the ground state's gap by 0.02 eV.", "As the Fermi level rises through the gap, the defect's charge goes from +2 to 0, then −2. (+2/0) lies 4.19 eV above the valence-band top and 0.77 eV below the conduction-band bottom. It takes more than one electron at once, but there the charge +1 lies 0.06 eV higher, so near that a negative U isn't shown. (0/−2) lies 4.61 eV above the valence-band top and 0.35 eV below the conduction-band bottom. It takes more than one electron at once, but there the charge −1 lies 0.06 eV higher, so near that a negative U isn't shown.", "Counting from the valence-band top, the study from r²SCAN's energies, in the same gap, has (+2/+1) at 3.99 eV; (+1/0) unsettled at 4.44 eV; (0/−1) at 4.58 eV; (−1/−2) at 4.59 eV. That study's energy at a charge of +1 isn't plain r²SCAN's, whose self-interaction tends to spread a carrier. The trapped electron's energy is taken from its orbital, as calculated in the same structure without that carrier.", "At a charge of +2, it has 6 O at 1.93 to 2.01 Å, where Al had 6 O at 1.88 to 1.92 Å. At a charge of 0, it has 6 O at 1.96 to 2.12 Å, where Al had 6 O at 1.88 to 1.92 Å. At a charge of −2, it has 6 O at 1.98 to 2.17 Å, where Al had 6 O at 1.88 to 1.92 Å, and lies 0.3 Å off the site.", "At a charge of −1, HSE06 leaves a force of 0.8 eV/Å, net of any in the perfect cell, on an atom of a localised state that misses being stable by 0.06 eV, so that state might gain up to some tenths of an eV by relaxing. With self-interaction taken out, the study in r²SCAN traps an electron 0.97 eV from the conduction-band bottom, at a charge of +1. Methods can differ by half an eV or more on such a carrier, even on one structure.", "In the study in r²SCAN, the last electron at a charge of −2 is bound hardly more deeply, if at all, than one that traps itself in the perfect crystal, which gains 0.25 eV with its self-interaction avoided. So it may belong or pass to the host, and that charge may not be stable. In such a compound of Ta, HSE06's gap may be too wide as well as too narrow, and the levels' depths err with it."]}, "run_times": {"this_property": ["Our DFT code, r²SCAN single point (24 atoms, 40 k-points): 12 s on 4 vCPUs (Intel Xeon Platinum 8259CL).", "Our DFT code, HSE06 single point with band energies (24 atoms, 30 k-points, bands at 3 k-points): 61 s on 16 vCPUs (AMD EPYC).", "Our DFT code, r²SCAN single point with band energies (24 atoms, 108 k-points, bands at 4 k-points): 14 s on 4 vCPUs (AMD EPYC).", "Our DFT code, r²SCAN DFPT Γ-point phonons, permittivity and Born charges with their ground state (24 atoms, 40 k-points, further k-points of its own for the field's response): 39 s on 16 vCPUs (AMD EPYC).", "pydefect, finite-size charge corrections, 26 runs: 2 to 4 s each on 4 vCPUs, summing to 70 s.", "Its runs, timed or not, include those on the perfect crystal, and the semilocal search for the defect's structures."]}}